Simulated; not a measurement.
{"formula": "Ta2PdS6", "space_group": "C2/m", "property": "point defect", "of": {"defect": "Cl on S's site", "site": ["S", "4i", 0.3397, 0, 0.4592]}, "method": {"name": "HSE06 supercell at one k-point, with the atoms held where r²SCAN+rVV10 left them after a search in PBEsol, and corrected for its size", "program": "VASP 6.6.1, with our DFT code for the band gap and the permittivities, and pydefect 0.10.1 for the correction", "known_error": "Twenty donors' levels were 0.13 eV from measured ones on average, but the eight deeper than 0.1 eV were 0.3 off and the worst 1.2; those tests had no host whose gap r²SCAN closes."}, "notes": ["A shallow level's depth isn't the hybrid's own, since the model takes its mass and permittivity from the study in r²SCAN.", "The values leave out spin–orbit coupling."], "caution": "Some of these results are doubtful; see the notes after them.", "structure": {"cell": {"a": 11.893, "b": 3.278, "c": 9.992, "beta": 115.71}, "sites": [["Pd", "2a", 0, 0, 0], ["Ta", "4i", 0.3151, 0, 0.7059], ["S", "4i", 0.0128, 0, 0.241], ["S", "4i", 0.2172, 0, 0.1277], ["S", "4i", 0.3397, 0, 0.4592]], "relaxed_in": "r²SCAN+rVV10", "starting_structure": "a measured one from the Crystallography Open Database"}, "values": {"host_band_gap_eV": 0.3, "stable_charges": [1, 0], "transition_levels": [{"charges": "+1/0", "above_valence_band_eV": 0.29, "below_conduction_band_eV": 0.02, "kind": "shallow donor"}]}, "ground_state": {"method": "r²SCAN+rVV10", "program": "our DFT code", "energy_above_hull_meV_per_atom": 0, "magnetic_order": "none"}, "notes_on_the_results": {"notes": ["Charges from +1 to −1 were calculated, in a supercell of 54 atoms whose images lie 9.8 Å apart. There, at one mean-value k-point, away from Γ, VASP relaxed twelve defect structures with PBEsol, and then, with r²SCAN+rVV10, the best at each charge that the defect held. A relaxation stops, often at its first step in the second functional, once it is predicted to gain under 4 meV more in the first or 8 meV in the second, and that gain is counted. One that runs out of steps may have up to 50 meV left. The size correction (after Kumagai and Oba) uses a static permittivity of 6 to 62 by axis, from our DFT code's perturbation theory with r²SCAN. That functional gives this crystal next to no gap, so the permittivity is a rough one, from a coarse k-mesh that avoids the points of high symmetry, and with the response to a field in HSE06. Of three sites it is on the one that is lowest at a charge of +1, by 0.30 and 0.37 eV in PBEsol. Its other charges were started only there, and on another site its levels may differ.", "VASP then ran HSE06 on two of the defect's structures and on the perfect cell, with the atoms held. Those are the states that were stable in r²SCAN or might become so, and the hybrid hasn't tested any other charge. The valence-band top is the perfect cell's highest level, moved by r²SCAN's step from its k-point to the true top, and the gap of 0.3 eV is HSE06's by our DFT code.", "As the Fermi level rises through the gap, the defect's charge goes from +1 to 0. (+1/0) is shallow: no deeper state of its electron was found, and a hydrogen-like model with a calculated band mass of 0.39 free-electron masses binds it by roughly 0.017 eV. No negative state was found to be stable in the gap.", "Counting from the valence-band top, the study from r²SCAN+rVV10's energies, in the same gap, has (+1/0) shallow, about 0.017 eV from the conduction-band bottom by a hydrogen-like model.", "At a charge of +1, it has 3 Ta at 2.59 to 2.70 Å and 3 S at 2.97 to 3.16 Å, where S had 3 Ta at 2.48 to 2.60 Å and 3 S at 2.98 to 3.07 Å.", "In HSE06 some of the charge is in a band at a charge of 0, so that state is left out.", "This method can miss carriers that trap themselves on low-spin Co in its oxides, so it may miss one on Pd here, and a shallow level may in truth be deep. At a charge of −1 the extra electrons spread widely from each of the search's usual starting structures that settled in PBEsol, whose conduction band lies too low. A DX centre isn't ruled out.", "These further numbers aren't settled. A state at a charge of 0 isn't counted, since some of the charge is in a band. If it is counted, then by HSE06's own states, at +1 and 0, (+1/0) lies 0.26 eV inside the conduction band. The energy of so spread an electron depends on the cell. At its one k-point, the perfect crystal's lowest empty level lies 0.53 eV above the conduction-band bottom, and the electron gains up to 0.12 eV by exchange with itself.", "With so narrow a gap in r²SCAN the bands are far from parabolic, so the band mass is rough, and so is a shallow level's depth. Only the nearest neighbours are listed, so longer bonds may be left out.", "In r²SCAN+rVV10 the crystal's bands meet or nearly do, so its step to the valence-band top is rough.", "The remaining notes are on the crystal's structure and ground state.", "The ground state's bands, in r²SCAN+rVV10, touch or overlap only slightly, and that functional can close a real gap."]}, "run_times": {"this_property": ["Our DFT code, r²SCAN single point (9 atoms, 54 k-points): 6 s on 4 vCPUs (AMD EPYC).", "Our DFT code, r²SCAN single point (9 atoms, 525 k-points): 9 s on 16 vCPUs (AMD EPYC).", "Our DFT code, r²SCAN single point with band energies, 3 runs (9 atoms, 288 k-points): from 7 s (bands at 63 k-points) to 29 s (bands at 1,215 k-points) on 16 vCPUs, summing to 50 s.", "Our DFT code, r²SCAN single point with band energies (9 atoms, 288 k-points, bands at 25 k-points): 15 s on 4 vCPUs (AMD EPYC).", "Our DFT code, HSE06 single point with band energies, 3 runs (9 atoms, 108 k-points): from 2.1 min (bands at 6 k-points) to 2.4 min (bands at 11 k-points) on 16 vCPUs (AMD EPYC), summing to 6.8 min.", "Our DFT code, HSE06 single point (9 atoms, 108 k-points): 93 s on 16 vCPUs (AMD EPYC).", "Our DFT code, r²SCAN single point with band energies (9 atoms, 108 k-points, bands at 4 k-points): 9 s on 4 vCPUs (AMD EPYC).", "Our DFT code, r²SCAN DFPT permittivity and Born charges with their ground state, stopped by an error (9 atoms, 54 k-points): 70 s on 16 vCPUs (AMD EPYC).", "Our DFT code, HSE06 DFPT permittivity and Born charges with their ground state (9 atoms, 54 k-points): 29 min on 16 vCPUs (AMD EPYC).", "Our DFT code, r²SCAN DFPT Γ-point phonons with their ground state (9 atoms, 54 k-points): 3.5 min on 16 vCPUs (AMD EPYC).", "pydefect, finite-size charge corrections, 12 runs: 2 to 3 s each on 4 vCPUs (AMD EPYC), summing to 32 s.", "Its runs, timed or not, include those on the perfect crystal, and the semilocal search for the defect's structures."]}}